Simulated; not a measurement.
{"formula": "Ge3N4", "space_group": "Fd-3m", "property": "an insulator's quasiparticle gap, as photoemission measures it", "method": {"name": "G₀W₀, starting from the crystal as relaxed in r²SCAN", "program": "dft", "settings": {"start": "PBE"}, "as_run": ["G₀W₀ from PBE, by the DFT code, on the structure that r²SCAN relaxed in the DFT code, with the screening's full dependence on frequency and without spin–orbit coupling or phonons."], "by_quantity": ["band gap, least direct gap: G₀W₀ from PBE"], "in_general": "One step of many-body perturbation theory corrects a starting functional's band edges for screened exchange and correlation. Excitons, phonons and spin–orbit coupling, which usually lower absorption edges, are left out. Started from r²SCAN it averaged 0.1 eV above 24 simple solids' measured gaps, and started from HSE06 0.3, scattering by 0.2. From r²SCAN, shallow filled d levels left gaps too narrow, by 1.4 eV in CuCl and 0.5 in ZnO, probably partly because our basis is incomplete. The DFT code calculates the quasiparticle levels. Our own scripts extrapolate them in plane waves and k-points, interpolate the corrections onto the crystal's denser bands, and for heavy atoms may estimate spin–orbit coupling from its effect in r²SCAN.", "caveats": ["One step of GW depends on its start. From PBE it usually leaves gaps too narrow, most with shallow filled d levels, or where it more than doubles PBE's gap."]}, "notes": ["G₀W₀ from PBE, by the DFT code, on the structure that r²SCAN relaxed in the DFT code, with the screening's full dependence on frequency and without spin–orbit coupling or phonons."], "values": {"band_gap_by_G₀W₀_from_PBE_in_eV": 3.38, "least_direct_gap_by_G₀W₀_from_PBE_in_eV": 3.44, "excess_of_the_least_direct_gap_over_the_band_gap_by_G₀W₀_from_PBE_in_eV": 0.06}, "structure": {"origin_choice": 2, "cell": {"a": 8.215}, "sites": [["Ge", "8a", 0.125, 0.125, 0.125], ["Ge", "16d", 0.5, 0.5, 0.5], ["N", "32e", 0.2581, 0.2581, 0.2581]], "relaxed_in": "r²SCAN", "starting_structure": "a calculated one from the Materials Project"}, "notes_on_the_results": {"notes": ["Band gap by G₀W₀: 3.38 eV, indirect, from a point near k = (0.5, 0.5, 0) to Γ. The least direct gap is 3.44 eV, at Γ. Here k is in the reciprocal axes of the conventional cell.", "In PBE, G₀W₀'s two edge states lie 2.26 eV apart. With bare exact exchange in place of PBE's exchange and correlation they would lie 10.0 eV apart, so screening takes back 6.6 eV. The quasiparticles' weights Z are 0.78 at the top and 0.82 at the bottom.", "Convergence: 64 k-points, with the screening and the empty bands cut off at 100 eV, give an unconverged 3.07 eV. Extrapolating the mesh, from 16 and 64 points, changes that by +0.01 eV. Extrapolating the basis, by runs with harder PAW files and cutoffs of up to 260 eV on a coarser mesh, and by a remainder that is fitted to higher cutoffs in small cells, changes it by +0.30 eV. The numerical error is about ±0.07 eV, mostly from the basis.", "Spin–orbit coupling narrows r²SCAN's gap by 0.02 eV."], "on_the_method": {"caveats": ["The numerical error is about ±0.07 eV, mostly from the basis."], "uncertainty_of_the_calculation": {"band gap": "0.07 eV"}}}, "run_times": {"this_calculation": ["G₀W₀@PBE quasiparticle energies with their ground state, 6 runs (14 atoms): from 8 s (4 k-points, 377 bands, 100 eV screening cutoff) to 3.6 min (4×4×4 k-mesh, 377 bands, 100 eV screening cutoff) on 4 vCPUs, summing to 7.1 min.", "r²SCAN single point with band energies, 2 runs (14 atoms, 4×4×4 k-mesh): 4 s (bands at 4 k-points) and 4 s (bands at 2 k-points) on 4 vCPUs (AMD EPYC).", "r²SCAN+SOC single point with band energies (14 atoms, 4×4×4 k-mesh, with a search for the band edges over many further k-points): 10 s on 16 vCPUs (Intel Xeon).", "Together these used 32 vCPU-minutes."]}}